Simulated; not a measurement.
{"formula": "LaAgZn3", "space_group": "Cmcm", "property": "electric field gradients and quadrupole couplings", "method": {"name": "r²SCAN", "program": "dft", "known_error": "In our tests on 74 crystals, 83 quadrupole couplings of various elements lay typically 10% from the measured ones, and within 25% four times in five, though small ones can be far off."}, "notes": ["The gradients are for atoms at rest. Vzz is the tensor's principal value of largest size. A coupling is the size of eQVzz/h, for the isotope's tabulated quadrupole moment Q (Stone, IAEA, INDC(NDS)-0833, 2021). A site's number counts its element's sites in the structure's order."], "caution": "Some of these results are doubtful; see the notes after them.", "structure": {"cell": {"a": 6.491, "b": 10.483, "c": 5.925}, "sites": [["La", "4c", 0, 0.229, 0.25], ["Ag", "4c", 0, 0.8998, 0.25], ["Zn", "4c", 0, 0.6516, 0.25], ["Zn", "8e", 0.2972, 0, 0]], "relaxed_in": "r²SCAN", "starting_structure": "a calculated one from the Alexandria database"}, "values": {"sites": {"La": {"Vzz_1e21_V_per_m2": 2.5, "asymmetry": 0.65, "Vzz_axis": "along b (towards a neighbouring Ag)", "isotope": "139La", "quadrupole_coupling_size_MHz": 12.5, "highest_NQR_line_MHz": 2.55}, "Ag": {"Vzz_1e21_V_per_m2": 5.6, "asymmetry": 0.4}, "Zn1": {"Vzz_1e21_V_per_m2": -1.18, "asymmetry": 0.27, "isotope": "67Zn", "quadrupole_coupling_size_MHz": 3.48, "highest_NQR_line_MHz": 1.03}, "Zn2": {"Vzz_1e21_V_per_m2": 2.96, "asymmetry": 0.36, "isotope": "67Zn", "quadrupole_coupling_size_MHz": 8.73, "highest_NQR_line_MHz": 2.56}}}, "ground_state": {"method": "r²SCAN", "program": "dft", "energy_above_hull_meV_per_atom": 24, "magnetic_order": "none"}, "notes_on_the_results": {"notes": ["At Ag, Zn1 and Zn2, a coarser mesh of k-points may change the gradient by up to a quarter, or by 0.04 × 10²¹ V/m² where it is small."]}, "run_times": {"this_property": ["r²SCAN single point with electric field gradients, 2 runs (10 atoms): 19 s (1,024 k-points) and 31 s (2,112 k-points) on 16 vCPUs (AMD EPYC)."]}}